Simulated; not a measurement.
{"formula": "Ag3SbS3", "space_group": "P2_1/c", "property": "relaxed structure and formation energy", "method": {"name": "r²SCAN", "program": "dft", "known_error": "On compounds other than oxides and halides in our tests, it missed measured formation enthalpies by 0.06 eV per atom and volumes by 1.6% on average. Its competing phases and elements may have used any of our builds. Put on one zero, their energies agreed within 0.13 meV per atom in nine of ten, but about one magnetic run in fifty ended in another state."}, "notes": ["The values with spin–orbit coupling rest on a further run, with no atom moved. All the others leave it out.", "The hull is built from a list of measured and predicted phases of these elements, in the same method. Most of those were relaxed by a learned potential and then loosely by DFT, which in a few left the potential's cell as it was.", "In our tests the cohesive energies of 22 transition metals missed by 0.4 eV per atom on average, and a compound carries its elements' errors in proportion.", "A label such as Ag1 counts that element's sites, in the structure's order.", "The formation energy is relative to fcc Ag, rhombohedral Sb and orthorhombic S₈.", "r²SCAN puts Cu's and Ag's filled d levels too high, so such a compound's gap is typically 0.6 to 1.1 eV too narrow, and can close."], "structure": {"cell": {"a": 6.91, "b": 16.024, "c": 6.275, "beta": 116.4}, "sites": [["Ag", "4e", 0.0161, 0.2428, 0.3038], ["Ag", "4e", 0.0959, 0.5999, 0.5344], ["Ag", "4e", 0.424, 0.1888, 0.202], ["Sb", "4e", 0.3018, 0.0527, 0.6727], ["S", "4e", 0.0367, 0.6359, 0.9487], ["S", "4e", 0.2752, 0.0556, 0.2651], ["S", "4e", 0.4517, 0.6689, 0.6355]], "relaxed_in": "r²SCAN", "before_relaxation": {"source": "a measured one from the Crystallography Open Database", "space_group": "P2_1/c", "cell": {"a": 6.839, "b": 15.84, "c": 6.24, "beta": 117.13}, "sites": [["Ag", "4e", 0.0302, 0.2413, 0.3106], ["Ag", "4e", 0.0962, 0.5934, 0.5434], ["Ag", "4e", 0.4642, 0.1853, 0.23], ["Sb", "4e", 0.3028, 0.0522, 0.6777], ["S", "4e", 0.041, 0.635, 0.949], ["S", "4e", 0.279, 0.057, 0.269], ["S", "4e", 0.451, 0.667, 0.626]]}}, "values": {"formation_energy_eV_per_atom": -0.218, "energy_above_hull_meV_per_atom": 0, "cohesive_energy_eV_per_atom": 3.08, "band_gap_eV": 1.73, "gap_is_direct": false, "least_direct_gap_eV": 1.81, "density_g_per_cm3": 5.78, "volume_Å3_per_atom": 22.23, "magnetic_order": "none", "formation_energy_with_spin_orbit_eV_per_atom": -0.214, "band_gap_with_spin_orbit_eV": 1.72, "least_direct_gap_with_spin_orbit_eV": 1.78, "dimensions_of_bonding": 3, "is_polar": false, "nearest_neighbours_Å": {"Ag–S": 2.43, "Sb–S": 2.45}, "neighbours": {"Ag1": "3 S (1 at 2.43, 1 at 2.45 and 1 at 3.40 Å, the nearest two 162° apart) and 6 Ag at 2.95 to 3.27 Å [1 more S at 3.56 Å]", "Ag2": "4 S (2 at 2.51, 1 at 2.86 and 1 at 2.87 Å, the nearest two 151° apart) and 2 Ag at 2.95 and 2.98 Å [AgS₄, with angles of 85 to 151°]", "Ag3": "3 S (1 at 2.48, 1 at 2.49 and 1 at 2.63 Å) and 1 Ag at 3.02 Å [AgS₃, flat, with angles of 105, 109 and 145°]", "Sb": "4 S (3 at 2.45 to 2.50 and 1 at 3.27 Å) [SbS₃ trigonal pyramid; 1 more S at 3.49 Å]", "S1": "3 Ag (1 at 2.43, 1 at 2.45 and 1 at 2.86 Å) and 1 Sb at 2.50 Å", "S2": "3 Ag (1 at 2.48, 1 at 2.51 and 1 at 2.87 Å) and 2 Sb at 2.48 and 3.27 Å", "S3": "1 Sb at 2.45 Å and 4 Ag (3 at 2.49 to 2.63 and 1 at 3.40 Å)"}, "shortest_distances_of_other_pairs_Å": {"Ag–Sb": 3.74}, "lowest_mixture_of_other_formulas": [{"formula": "Ag5SbS4", "space_group": "Cmc2_1", "share_of_atoms": 0.714, "formation_energy_eV_per_atom": -0.182, "structure_is_from": "the Materials Project"}, {"formula": "AgSbS2", "space_group": "C2/c", "share_of_atoms": 0.286, "formation_energy_eV_per_atom": -0.264, "structure_is_from": "the Materials Project"}], "energy_above_that_mixture_meV_per_atom": -13}, "measured": ["Measured at an unlisted temperature: a = 6.839 Å, b = 15.840 Å, c = 6.240 Å and β = 117.13° (Neues Jahrbuch für Mineralogie, Monatshefte, page 145, 1968; COD 9009268). The relaxed volume is 3.5% larger. In the measured cell, the relaxed fractional coordinates put every atom within 0.26 Å of its measured place. One Ag atom's 2 nearest Ag in the measured crystal lie at a mean of 3.04 Å, and in the relaxed one the same atoms lie at a mean of 2.96 Å. Either the calculation or the measurement may be at fault, since published coordinates are often much less sure than the cell.", "Measured on Ag3SbS3 (pyrargyrite, R3c): band gap 1.8 eV.", "Measured on Ag3SbS3 (R3c): band gap 1.91 eV (single crystal, 300 K, optical absorption edge).", "Measured on Ag3SbS3 (pyrargyrite, R3c): band gap 1.84 eV (powder, diffuse reflectance spectroscopy).", "Measured: density 5.94 g/cm³ (pyrostilpnite).", "Measured: density 5.94 g/cm³ (pyrostilpnite, specific gravity, small natural crystal aggregate).", "Measured: density 5.97 g/cm³ (pyrostilpnite, single crystal, calculated from lattice constants, X-ray cell).", "Measured on Ag3SbS3 (R3c): formation enthalpy -141 kJ/mol, or -0.2088 eV/atom (powder, 298 K, EMF with solid electrolyte).", "Measured on Ag3SbS3 (R3c): formation enthalpy -141 kJ/mol (at 298 K, by electromotive force measurements).", "Measured on Ag3SbS3 (R3c): formation enthalpy -141 kJ/mol (298 K, EMF).", "Measured: volume 21.49 Å³/atom (diffraction)."], "notes_on_the_results": {"notes": ["DFT reaches this structure both by itself and after a learned potential has taken the relaxation's first steps. No distortion of lower symmetry was looked for, except any that an order of spins or orbitals brings, so the crystal may be unstable against one.", "Through its 3 S, Ag1 shares corners with 7 Ag (Ag–S–Ag 58 to 147°) and 3 Sb. Through its 4 S, Ag2 shares edges with 1 Ag and 1 Sb, and corners with 7 Ag (Ag–S–Ag 58 to 147°) and 4 Sb. Through its 3 S, Ag3 shares corners with 8 Ag (Ag–S–Ag 81 to 142°) and 4 Sb. Through its 4 S, Sb shares edges with 1 Ag and 1 Sb, and corners with 11 Ag.", "Another structure of this formula, one built by analogy with a form of Ag₃AsS₃, in space group C2/c, lies 8 meV per atom above the crystal.", "The relaxed crystal is itself among the listed phases, one from the Materials Project, and the Materials Project or the COD lists a sample in its space group.", "No moments survive from a start with parallel spins.", "The band gap is indirect, from a point near k = (0.3, 0, 0.27) to Γ. The least direct gap lies at a point near k = (0.36, 0, 0.29). Here k is in the reciprocal axes of the conventional cell."]}, "run_times": {"relaxation_and_ground_state": ["The learned potential PET-MAD, first guess at the structure, which DFT may not use (28 atoms): 19 s on 4 vCPUs (Intel Xeon).", "r²SCAN single point, 3 runs (28 atoms): from 12 s (16 k-points, spin-polarised) to 18 s (72 k-points) on 16 vCPUs (AMD EPYC), summing to 46 s.", "r²SCAN single point (28 atoms, 12 k-points): 17 s on 4 vCPUs (AMD EPYC).", "r²SCAN relaxation, 2 runs (28 atoms): 19 s (12 k-points, 7 steps) and 21 s (16 k-points, 8 steps) on 16 vCPUs (AMD EPYC).", "r²SCAN single point with band energies, 4 runs (28 atoms, 16 k-points): from 13 s (bands at 10 k-points) to 25 s (bands at 37 k-points) on 16 vCPUs (AMD EPYC), summing to 76 s.", "r²SCAN+SOC single point with band energies (28 atoms, 12 k-points, bands at 14 k-points): 30 s on 16 vCPUs (AMD EPYC).", "Together these used 54 vCPU-minutes."]}}